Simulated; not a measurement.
{"formula": "Sr2ScRuO6", "space_group": "C2/m", "property": "effective masses", "method": {"name": "r²SCAN without spin–orbit coupling or phonons, as the bare bands' conductivity masses, averaged over each edge's carriers at 300 K", "program": "The DFT code and BoltzTraP2 26.3.1", "known_error": "We have no test on magnets, whose masses depend strongly on the functional."}, "notes": ["A carrier's mass is the harmonic mean over directions.", "The distance to the next band is the least at one k-point, among the states within 0.1 eV of the edge.", "The masses are averaged over magnetic domains.", "The moments are held in their order, which a real crystal may have lost at 300 K. Another order, even of nearly the same energy, can halve or double a heavy mass.", "The remaining notes are on the crystal's structure and ground state.", "r²SCAN can choose the wrong magnetic order, or give one to a crystal that really has none."], "caution": "Some of these results are doubtful; see the notes after them.", "values": {"electron_mass_mₑ": 0.78, "electron_masses_by_direction_mₑ": {"normal to the bc plane": 0.52, "along c": 1.0, "along b": 1.0}, "electron_density_of_states_mass_mₑ": 1.7, "effective_density_of_conduction_states_at_300_K_per_cm3": 5.6e+19, "distance_to_the_next_conduction_band_of_its_spin_eV": 0.57, "hole_mass_mₑ": 2.9, "hole_masses_by_direction_mₑ": {"at 2° from the normal to the bc plane": 1.9, "at 2° from c": 3.8, "along b": 3.9}, "hole_density_of_states_mass_mₑ": 4.5, "effective_density_of_valence_states_at_300_K_per_cm3": 2.4e+20, "distance_to_the_next_valence_band_of_its_spin_eV": 0.27}, "structure": {"cell": {"a": 9.744, "b": 5.624, "c": 5.665, "beta": 125.4}, "sites": [["Sr", "4i", 0.2494, 0, 0.7463], ["Sc", "2a", 0, 0, 0], ["Ru", "2d", 0, 0.5, 0.5], ["O", "4i", 0.2583, 0, 0.2051], ["O", "8j", 0.0279, 0.2572, 0.2866]], "relaxed_in": "r²SCAN", "starting_structure": "a calculated one, made by putting other elements into a structure from the Materials Project or the Crystallography Open Database and relaxing it with the learned potential PET-OMat"}, "ground_state": {"method": "r²SCAN", "program": "dft", "energy_above_hull_meV_per_atom": 0, "magnetic_order": "antiferromagnetic"}, "notes_on_the_results": {"notes": ["The gap of these bands, 0.78 eV, is well under HSE06's, 2.06, so their edges may be other states than the real ones, or have other shapes.", "The magnetic cell is twice as large as the crystal's primitive cell. That folds the bands, so the next band can be the same one, brought from another wavevector.", "The remaining notes are on the crystal's structure and ground state.", "In its magnetic order, a distortion shifts atoms by up to 0.05 Å, which is averaged out in the structure that is given.", "Without a U, the gap in r²SCAN of a compound with moments on an open d shell can be several times too narrow.", "The ground state leaves out spin–orbit coupling, which is strong on Ru, and can change or remove the moments, and with them the order and any gap."]}, "run_times": {"this_property": ["r²SCAN single point with band energies, 5 runs (20 atoms, 150 k-points, spin-polarised): from 33 s (bands at 110 k-points) to 42 s (bands at 320 k-points) on 16 vCPUs (AMD EPYC), summing to 3.3 min.", "BoltzTraP2, band interpolation and Boltzmann transport (20 atoms, 8 bands, 643 irreducible k-points): 10 s on 4 vCPUs (AMD EPYC).", "Together these used 53 vCPU-minutes."]}}